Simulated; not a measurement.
{"subject": "A step of wet etching: the Si–Si bond of SiF₃–SiH₂OH, attacked in water by water, with 3 further water molecules", "context": "The cluster is a free molecule that stands for one site of silicon, with no lattice to hold it. The etchant is met in rinses and every aqueous bath. Clusters and etchants are crossed systematically, so this needn't be a workable etch, and one step's rate isn't a film's etch rate.", "cluster_smiles": "O[SiH2:2][Si:1](F)(F)F", "etchant_smiles": "[OH2:3]", "numbered_atoms": "1 is the centre, 2 leaves it, and 3 or an atom like it attacks. Protons on N, O, S and halogens are free to move, so the names are of the starting forms.", "total_charge": 0, "method": {"search": "A learned potential (OrbMol-v2), with a correction for the solvent that we fitted to DFT, searched at random for the complexes, intermediates and saddles, with protons passing directly or by way of the other molecules. It kept only paths on which the named etchant breaks the named bond, though a water may bind the centre too, and which leave the cluster's other bonds whole. So an attack by another of the molecules, on another bond or on a capping group may be faster. Most of that search ran on a quicker network that we taught to copy the potential, which then refined the lowest. All structures are closed shells, so no path by way of radicals, or of the solid's own electrons and holes, was searched.", "structures_and_vibrations": "B3LYP-D4 in PySCF, in a C-PCM continuum of water with SMD's radii (but at least 2 Å for metals), then converged the lowest candidates, followed each saddle downhill to both its ends by relaxations in short steps, and gave the vibrations, by differences of its forces. Its basis is def2-SVP on H to F, and def2-TZVP on heavier atoms without the main groups' f functions, with diffuse functions on N, chalcogens and halogens. Every structure, vibration and energy here is from DFT or beyond. ", "energies": "Final energies are single points by PySCF, in the def2-TZVPD basis with density fitting, in SMD's continuum of water at 25 °C, with SMD18's radii for Br and I and at least 2 Å for each metal. Elements past Kr have def2's scalar-relativistic core potentials, and there is no other relativity, no spin–orbit coupling and no counterpoise correction. The second continuum is C-PCM, with 1.2 times the van der Waals radii (1.32 Å for H, and at least 2.4 Å for metals) and no surface tensions. The values in a vacuum are on the same structures. There most ions with two or more negative charges don't bind their last electrons, which only the basis holds in. CCSD(T) is a composite estimate of its basis limit in a vacuum, with ωB97M-V's solvation energy added: Hartree–Fock in quadruple zeta, MP2's correlation extrapolated from triple and quadruple zeta (both by PySCF), and Psi4's DLPNO-CCSD(T) less its local MP2 in triple zeta, with its normal cut-offs, but for a tight one on pairs and looser ones on triples. The bases are jun-cc-pV(n+d)Z for H, B to F and Al to Cl, cc-pwCVnZ for the d block, and aug-cc-pwCVnZ less its highest diffuse shell for the heavier p block, with core potentials from Cu on. The d block's outer cores and the heavier p block's d shells are correlated, and other cores are frozen. On 14 small reactions of ours, the local approximation was 0.014 eV (0.6% of their mean size) from canonical CCSD(T) on average, and at most 0.04 eV (3%), and bound every complex a little too weakly.", "charges_and_bond_orders": "Charges, Wiberg's bond orders (both in intrinsic atomic orbitals) and frontier levels are ωB97M-V's in SMD. Atoms are numbered by their lines in that point's own structure, and angles are in degrees.", "free_energies": "A free energy adds to each method's energy the zero-point and thermal terms of a rigid rotor and harmonic oscillator, with Grimme's free-rotor entropy for soft modes, at 1 mol/L. Each state is the lowest arrangement that was found for it, with no symmetry number or entropy of conformers, so values are for one bond. Changes of conformer and of hydrogen bonds, the moves of protons away from an intermediate's centre or within the reactants' and products' complexes, and a metal's uptake of water are all taken to be fast.", "barriers_and_rates": "The barrier is the largest rise in free energy along the path, from the separate reactants, their complex, or any intermediate that is reached before that rise's top. B3LYP-D4, with estimated thermal terms, judges which minima off the path are so reached. But where such a minimum seemed deep enough to raise the barrier, and its way in lay within about 30 kJ/mol of that top, ωB97M-V at 25 °C settles it for all methods. Every method's barrier is along the path that is lowest by ωB97M-V, which needn't be its own lowest. Rates are Eyring's, with no tunnelling or recrossing. The continuum is that of pure water at 25 °C at every temperature, which is a rough stand-in for a hot or concentrated bath, and its own entropy is counted in the energy. Bringing molecules together costs a gas's entropy here, so a barrier from the separate reactants probably grows too fast with temperature, by roughly 15 kJ/mol in 100 K, and these rates give no reliable activation energy."}, "known_errors": "These calculations missed their check against measurements, in every method. On 31 measured rates of molecules in water, ωB97M-V's barriers are 13 kJ/mol (17%) off on average, which is over a hundredfold in rate. It orders 49 of 53 clearly different pairs of molecules' rates rightly, but its differences are about as far off as the measured ones are large. Against 19 etch rates of Si, Ge and their compounds, each taken as one site's barrier, it's 27 kJ/mol (30%) off, and orders only 16 of 21 clear pairs rightly, so it doesn't predict selectivities. Its 22 activation energies are 30 kJ/mol (51%) too low on average. No molecule tested an oxidation, fluoride's attack on Si, or any bond of Si or Ge but Si–O, and nothing tested HfO₂, ZrO₂, a low-k film or any III–V compound but AlN. For Si–Si and Si–H bonds, ωB97M-V's barriers are 4 kJ/mol (5%) off on average against five etch rates of silicon, in baths with no oxidant. In our own tests, three new searches in place of the one, with an earlier and less thorough way of following them up, moved 102 barriers by 4 kJ/mol (6%) on average, 13 of them by over 10, and by at most 26. Converging and vibrating the structures again in a triple-zeta basis on every atom moved 21 smaller cases' barriers by 1.2 kJ/mol (1.4%) on average, and by at most 4. The forces leave out the grid's response. Adding it, on a finer grid, moved 34 structures' free energies by 0.3 kJ/mol on average (0.4% of a typical barrier), and by at most 3.", "separate_reactants": {"about": "The zero of every level is the cluster alone at 1 mol/L, and the etchant together with its waters at 13.8 mol/L, which is pure water's 55.3 shared among such clusters, each in the continuum.", "cluster": {"centre": "Si3", "centre's_charge": 1.65, "centre's_neighbours": [{"atoms": "Si3–Si2", "group": "SiH₂(O), which leaves", "length_ang": 2.35, "bond_order": 0.88, "charge": 0.85}, {"atoms": "Si3–F4", "group": "F", "length_ang": 1.604, "bond_order": 0.65, "charge": -0.58, "hydrogen_bonds_accepted": 0, "angle_from_the_leaving_atom": 114}, {"atoms": "Si3–F5", "group": "F", "length_ang": 1.604, "bond_order": 0.64, "charge": -0.58, "hydrogen_bonds_accepted": 0, "angle_from_the_leaving_atom": 114}, {"atoms": "Si3–F6", "group": "F", "length_ang": 1.605, "bond_order": 0.64, "charge": -0.58, "hydrogen_bonds_accepted": 0, "angle_from_the_leaving_atom": 113}], "highest_filled_eV": -10.71, "lowest_empty_eV": 0.582}, "etchant_with_its_waters": {"molecules": "4 H₂O", "highest_filled_eV": -11.552}}, "mechanism": "associative: the centre takes a new group, and the bond breaks afterwards", "lowest_path_found": [{"point": "the reactants' complex", "molecules": "Si₂H₃OF₃ + 4 H₂O", "free_energy_at_25_C_kJ_per_mol": {"ωB97M-V": 13.5, "PBE0-D3(BJ)": 15.6, "r²SCAN-D4": 10.7, "LC-ωPBE-D3(BJ)": 17.2, "CCSD(T)": 18.7, "ωB97M-V in C-PCM": 14.2}, "energy_without_thermal_terms_by_ωB97M-V_kJ_per_mol": -38.8, "centre": "Si3", "centre's_charge": 1.61, "centre's_neighbours": [{"atoms": "Si3–Si2", "group": "SiH₂(O), which leaves", "length_ang": 2.342, "bond_order": 0.88, "charge": 0.83}, {"atoms": "Si3–F4", "group": "F", "length_ang": 1.607, "bond_order": 0.64, "charge": -0.58, "hydrogen_bonds_accepted": 0, "angle_from_the_leaving_atom": 117}, {"atoms": "Si3–F5", "group": "F", "length_ang": 1.626, "bond_order": 0.6, "charge": -0.6, "hydrogen_bonds_accepted": 0, "angle_from_the_leaving_atom": 108}, {"atoms": "Si3–F6", "group": "F", "length_ang": 1.608, "bond_order": 0.63, "charge": -0.58, "hydrogen_bonds_accepted": 0, "angle_from_the_leaving_atom": 119}]}, {"point": "saddle 1", "what": "Between the two ends of its descents, Si3–O10 forms and H21 moves from O10 to O7.", "unstable_mode_per_cm": "152i", "that_mode_mostly_changes": ["O10–H21", "O7–H21"], "free_energy_at_25_C_kJ_per_mol": {"ωB97M-V": 35.7, "PBE0-D3(BJ)": 30.7, "r²SCAN-D4": 22.5, "LC-ωPBE-D3(BJ)": 32.7, "CCSD(T)": 47.8, "ωB97M-V in C-PCM": 46.8}, "energy_without_thermal_terms_by_ωB97M-V_kJ_per_mol": -19.1, "centre": "Si3", "centre's_charge": 1.61, "centre's_neighbours": [{"atoms": "Si3–Si2", "group": "SiH₂(O), which leaves", "length_ang": 2.355, "bond_order": 0.86, "charge": 0.77}, {"atoms": "Si3–F4", "group": "F", "length_ang": 1.642, "bond_order": 0.59, "charge": -0.6, "hydrogen_bonds_accepted": 0, "angle_from_the_leaving_atom": 120}, {"atoms": "Si3–F5", "group": "F", "length_ang": 1.702, "bond_order": 0.51, "charge": -0.65, "hydrogen_bonds_accepted": 0, "angle_from_the_leaving_atom": 94}, {"atoms": "Si3–F6", "group": "F", "length_ang": 1.645, "bond_order": 0.59, "charge": -0.6, "hydrogen_bonds_accepted": 0, "angle_from_the_leaving_atom": 124}, {"atoms": "Si3–O10", "group": "OH", "length_ang": 1.861, "bond_order": 0.45, "charge": -0.8, "hydrogen_bonds_accepted": 2, "angle_from_the_leaving_atom": 91}], "other_changing_bonds": [{"atoms": "O7–H21", "length_ang": 1.12, "bond_order": 0.51}, {"atoms": "O10–H21", "length_ang": 1.323, "bond_order": 0.32}]}, {"point": "intermediate 1", "what": "an adduct", "molecules": "Si₂H₄O₂F₃⁻ + H₃O⁺ + 2 H₂O", "free_energy_at_25_C_kJ_per_mol": {"ωB97M-V": 8.3, "PBE0-D3(BJ)": 4.7, "r²SCAN-D4": -1.5, "LC-ωPBE-D3(BJ)": 5.2, "CCSD(T)": 21.6, "ωB97M-V in C-PCM": 18.3}, "energy_without_thermal_terms_by_ωB97M-V_kJ_per_mol": -50.7, "centre": "Si3", "centre's_charge": 1.62, "centre's_neighbours": [{"atoms": "Si3–Si2", "group": "SiH₂(O), which leaves", "length_ang": 2.343, "bond_order": 0.86, "charge": 0.73}, {"atoms": "Si3–F4", "group": "F", "length_ang": 1.722, "bond_order": 0.48, "charge": -0.65, "hydrogen_bonds_accepted": 0, "angle_from_the_leaving_atom": 91}, {"atoms": "Si3–F5", "group": "F", "length_ang": 1.744, "bond_order": 0.45, "charge": -0.63, "hydrogen_bonds_accepted": 1, "angle_from_the_leaving_atom": 90}, {"atoms": "Si3–F6", "group": "F", "length_ang": 1.646, "bond_order": 0.59, "charge": -0.6, "hydrogen_bonds_accepted": 0, "angle_from_the_leaving_atom": 124}, {"atoms": "Si3–O8", "group": "OH", "length_ang": 1.692, "bond_order": 0.66, "charge": -0.86, "hydrogen_bonds_accepted": 1, "angle_from_the_leaving_atom": 121}]}, {"point": "saddle 2", "what": "Between the two ends of its descents, Si3–Si2 breaks.", "unstable_mode_per_cm": "101i", "that_mode_mostly_changes": ["Si2–Si3"], "free_energy_at_25_C_kJ_per_mol": {"ωB97M-V": 83.5, "PBE0-D3(BJ)": 93.0, "r²SCAN-D4": 88.8, "LC-ωPBE-D3(BJ)": 106.5, "CCSD(T)": 99.4, "ωB97M-V in C-PCM": 88.2}, "energy_without_thermal_terms_by_ωB97M-V_kJ_per_mol": 34.7, "centre": "Si3", "centre's_charge": 2.06, "centre's_neighbours": [{"atoms": "Si3–Si2", "group": "SiH₂(O), which leaves", "length_ang": 3.358, "bond_order": 0.16, "charge": 0.16}, {"atoms": "Si3–F4", "group": "F", "length_ang": 1.593, "bond_order": 0.64, "charge": -0.57, "hydrogen_bonds_accepted": 0, "angle_from_the_leaving_atom": 77}, {"atoms": "Si3–F5", "group": "F", "length_ang": 1.594, "bond_order": 0.64, "charge": -0.57, "hydrogen_bonds_accepted": 0, "angle_from_the_leaving_atom": 78}, {"atoms": "Si3–F6", "group": "F", "length_ang": 1.612, "bond_order": 0.62, "charge": -0.59, "hydrogen_bonds_accepted": 0, "angle_from_the_leaving_atom": 176}, {"atoms": "Si3–O7", "group": "OH", "length_ang": 1.596, "bond_order": 0.82, "charge": -0.92, "hydrogen_bonds_accepted": 1, "angle_from_the_leaving_atom": 79}]}, {"point": "intermediate 2", "what": "an intermediate with the bond broken and a new group on the centre", "molecules": "SiHOF₃ + SiH₄O + 3 H₂O", "free_energy_at_25_C_kJ_per_mol": {"ωB97M-V": 62.5, "PBE0-D3(BJ)": 68.1, "r²SCAN-D4": 62.5, "LC-ωPBE-D3(BJ)": 81.7, "CCSD(T)": 72.9, "ωB97M-V in C-PCM": 67.3}, "energy_without_thermal_terms_by_ωB97M-V_kJ_per_mol": 23.8, "centre": "Si3", "centre's_charge": 2.12, "centre's_neighbours": [{"atoms": "Si3–Si2", "group": "SiH₂(O), which leaves", "length_ang": 4.444, "bond_order": 0, "charge": 0.15}, {"atoms": "Si3–F4", "group": "F", "length_ang": 1.59, "bond_order": 0.65, "charge": -0.57, "hydrogen_bonds_accepted": 0, "angle_from_the_leaving_atom": 53}, {"atoms": "Si3–F5", "group": "F", "length_ang": 1.59, "bond_order": 0.65, "charge": -0.57, "hydrogen_bonds_accepted": 0, "angle_from_the_leaving_atom": 88}, {"atoms": "Si3–F6", "group": "F", "length_ang": 1.589, "bond_order": 0.65, "charge": -0.57, "hydrogen_bonds_accepted": 0, "angle_from_the_leaving_atom": 158}, {"atoms": "Si3–O8", "group": "OH", "length_ang": 1.58, "bond_order": 0.87, "charge": -0.94, "hydrogen_bonds_accepted": 0, "angle_from_the_leaving_atom": 79}]}, {"point": "saddle 3", "what": "Between the two ends of its descents, H14 moves from O1 to O7 and H17 moves from O8 to Si2.", "unstable_mode_per_cm": "284i", "that_mode_mostly_changes": ["Si2–H17"], "free_energy_at_25_C_kJ_per_mol": {"ωB97M-V": 82.4, "PBE0-D3(BJ)": 92.2, "r²SCAN-D4": 86.0, "LC-ωPBE-D3(BJ)": 105.9, "CCSD(T)": 92.4, "ωB97M-V in C-PCM": 88.1}, "energy_without_thermal_terms_by_ωB97M-V_kJ_per_mol": 37.6, "centre": "Si3", "centre's_charge": 2.14, "centre's_neighbours": [{"atoms": "Si3–Si2", "group": "SiH₂(O), which leaves", "length_ang": 4.061, "bond_order": 0, "charge": 0.08}, {"atoms": "Si3–F4", "group": "F", "length_ang": 1.588, "bond_order": 0.65, "charge": -0.56, "hydrogen_bonds_accepted": 0, "angle_from_the_leaving_atom": 83}, {"atoms": "Si3–F5", "group": "F", "length_ang": 1.582, "bond_order": 0.67, "charge": -0.57, "hydrogen_bonds_accepted": 0, "angle_from_the_leaving_atom": 166}, {"atoms": "Si3–F6", "group": "F", "length_ang": 1.584, "bond_order": 0.66, "charge": -0.56, "hydrogen_bonds_accepted": 0, "angle_from_the_leaving_atom": 78}, {"atoms": "Si3–O8", "group": "OH", "length_ang": 1.594, "bond_order": 0.83, "charge": -0.89, "hydrogen_bonds_accepted": 0, "angle_from_the_leaving_atom": 58}], "other_changing_bonds": [{"atoms": "Si2–H17", "length_ang": 2.6, "bond_order": 0.04}]}, {"point": "the products' complex", "molecules": "SiH₂O₂F₃⁻ + SiH₄O + H₃O⁺ + H₂O", "free_energy_at_25_C_kJ_per_mol": {"ωB97M-V": -112.5, "PBE0-D3(BJ)": -99.6, "r²SCAN-D4": -120.4, "LC-ωPBE-D3(BJ)": -105.7, "CCSD(T)": -101.7, "ωB97M-V in C-PCM": -106.9}, "energy_without_thermal_terms_by_ωB97M-V_kJ_per_mol": -163.3, "centre": "Si3", "centre's_charge": 2.02, "centre's_neighbours": [{"atoms": "Si3–Si2", "group": "SiH₃(O), which leaves", "length_ang": 4.844, "bond_order": 0, "charge": 1.03}, {"atoms": "Si3–F4", "group": "F", "length_ang": 1.682, "bond_order": 0.51, "charge": -0.65, "hydrogen_bonds_accepted": 0}, {"atoms": "Si3–F5", "group": "F", "length_ang": 1.638, "bond_order": 0.6, "charge": -0.6, "hydrogen_bonds_accepted": 0}, {"atoms": "Si3–F6", "group": "F", "length_ang": 1.704, "bond_order": 0.51, "charge": -0.65, "hydrogen_bonds_accepted": 0}, {"atoms": "Si3–O7", "group": "OH", "length_ang": 1.676, "bond_order": 0.68, "charge": -0.87, "hydrogen_bonds_accepted": 1}, {"atoms": "Si3–O9", "group": "OH", "length_ang": 1.688, "bond_order": 0.65, "charge": -0.85, "hydrogen_bonds_accepted": 1}]}], "barrier": {"at_25_C_kJ_per_mol": {"ωB97M-V": 83.5, "PBE0-D3(BJ)": 93.0, "r²SCAN-D4": 90.3, "LC-ωPBE-D3(BJ)": 106.5, "CCSD(T)": 99.4, "ωB97M-V in C-PCM": 88.2}, "range_over_the_methods_kJ_per_mol": 23.0, "that_range_as_percent_of_ωB97M-V's_barrier": 28, "by_ωB97M-V_it_runs": "from the separate reactants to saddle 2", "its_parts_by_ωB97M-V_kJ_per_mol": {"energy_in_a_vacuum": 73.0, "the_continuum": -38.3, "zero_point_energy": 4.1, "thermal_enthalpy": -0.7, "minus_T_times_entropy": 45.5}, "the_same_rise_by_the_structures'_B3LYP-D4_kJ_per_mol": 91.3}, "rates": [{"celsius": 25, "barrier_by_ωB97M-V_kJ_per_mol": 83.5, "log10_of_the_rate_per_second_in_pure_water": {"ωB97M-V": -1.8, "PBE0-D3(BJ)": -3.5, "r²SCAN-D4": -3.0, "LC-ωPBE-D3(BJ)": -5.9, "CCSD(T)": -4.6, "ωB97M-V in C-PCM": -2.7}}, {"celsius": 80, "barrier_by_ωB97M-V_kJ_per_mol": 92.5, "log10_of_the_rate_per_second_in_pure_water": {"ωB97M-V": -0.8, "PBE0-D3(BJ)": -2.2, "r²SCAN-D4": -1.6, "LC-ωPBE-D3(BJ)": -4.2, "CCSD(T)": -3.2, "ωB97M-V in C-PCM": -1.5}}, {"celsius": 160, "barrier_by_ωB97M-V_kJ_per_mol": 105.6, "log10_of_the_rate_per_second_in_pure_water": {"ωB97M-V": 0.2, "PBE0-D3(BJ)": -0.9, "r²SCAN-D4": -0.4, "LC-ωPBE-D3(BJ)": -2.6, "CCSD(T)": -1.7, "ωB97M-V in C-PCM": -0.3}}], "another_path": {"mechanism": "associative: the centre takes a new group, and the bond breaks afterwards", "points": ["the reactants' complex", "saddle 1", "intermediate 1", {"point": "saddle 4", "what": "Between the two ends of its descents, Si3–Si2 breaks and H15 moves from O7 to Si2.", "unstable_mode_per_cm": "198i", "that_mode_mostly_changes": ["Si2–H15", "Si2–Si3"], "free_energy_at_25_C_kJ_per_mol": {"ωB97M-V": 86.2, "PBE0-D3(BJ)": 85.8, "r²SCAN-D4": 81.0, "LC-ωPBE-D3(BJ)": 102.3, "CCSD(T)": 100.4, "ωB97M-V in C-PCM": 92.3}, "energy_without_thermal_terms_by_ωB97M-V_kJ_per_mol": 42.2, "centre": "Si3", "centre's_charge": 2.06, "centre's_neighbours": [{"atoms": "Si3–Si2", "group": "SiH₂(O), which leaves", "length_ang": 3.262, "bond_order": 0.18, "charge": 0.23}, {"atoms": "Si3–F4", "group": "F", "length_ang": 1.598, "bond_order": 0.63, "charge": -0.56, "hydrogen_bonds_accepted": 0, "angle_from_the_leaving_atom": 76}, {"atoms": "Si3–F5", "group": "F", "length_ang": 1.604, "bond_order": 0.63, "charge": -0.58, "hydrogen_bonds_accepted": 0, "angle_from_the_leaving_atom": 175}, {"atoms": "Si3–F6", "group": "F", "length_ang": 1.593, "bond_order": 0.65, "charge": -0.57, "hydrogen_bonds_accepted": 0, "angle_from_the_leaving_atom": 82}, {"atoms": "Si3–O7", "group": "OH", "length_ang": 1.618, "bond_order": 0.78, "charge": -0.9, "hydrogen_bonds_accepted": 1, "angle_from_the_leaving_atom": 75}], "other_changing_bonds": [{"atoms": "Si2–H15", "length_ang": 2.415, "bond_order": 0.12}]}, "the products' complex"], "barrier_at_25_C_kJ_per_mol": {"ωB97M-V": 86.2, "PBE0-D3(BJ)": 85.8, "r²SCAN-D4": 82.6, "LC-ωPBE-D3(BJ)": 102.3, "CCSD(T)": 100.4, "ωB97M-V in C-PCM": 92.3}}, "other_minima": [{"point": "intermediate 3", "what": "an adduct", "molecules": "Si₂H₅O₂F₃ + 3 H₂O", "free_energy_at_25_C_kJ_per_mol": {"ωB97M-V": 8.2, "PBE0-D3(BJ)": 6.6, "r²SCAN-D4": 2.3, "LC-ωPBE-D3(BJ)": 6.8, "CCSD(T)": 15.9, "ωB97M-V in C-PCM": 11.8}, "energy_without_thermal_terms_by_ωB97M-V_kJ_per_mol": -49.3, "centre": "Si3", "centre's_charge": 1.62, "centre's_neighbours": [{"atoms": "Si3–Si2", "group": "SiH₂(O), which leaves", "length_ang": 2.346, "bond_order": 0.87, "charge": 0.75}, {"atoms": "Si3–F4", "group": "F", "length_ang": 1.632, "bond_order": 0.6, "charge": -0.6, "hydrogen_bonds_accepted": 0, "angle_from_the_leaving_atom": 121}, {"atoms": "Si3–F5", "group": "F", "length_ang": 1.633, "bond_order": 0.6, "charge": -0.6, "hydrogen_bonds_accepted": 0, "angle_from_the_leaving_atom": 123}, {"atoms": "Si3–F6", "group": "F", "length_ang": 1.689, "bond_order": 0.52, "charge": -0.63, "hydrogen_bonds_accepted": 0, "angle_from_the_leaving_atom": 90}, {"atoms": "Si3–O7", "group": "OH₂", "length_ang": 1.925, "bond_order": 0.38, "charge": -0.73, "hydrogen_bonds_accepted": 0, "angle_from_the_leaving_atom": 95}]}], "net_reaction": {"about": "That bond's reaction with the neutral reagent, between separate molecules in the continuum with no explicit water, each at 1 mol/L but for water, which is pure. Against eight measured equilibria, ωB97M-V's net reactions are 28 kJ/mol (109%) too favourable for the four in which HF replaces a borate's OH, and 6 (47%) off on average for the rest.", "smiles": "O + O[SiH2][Si](F)(F)F >> O[SiH3] + O[Si](F)(F)F", "free_energy_at_25_C_kJ_per_mol": {"ωB97M-V": -129.8, "PBE0-D3(BJ)": -112.2, "r²SCAN-D4": -127.8, "LC-ωPBE-D3(BJ)": -116.2, "CCSD(T)": -130.2, "ωB97M-V in C-PCM": -134.2}, "energy_without_thermal_terms_by_ωB97M-V_kJ_per_mol": -113.1}, "other_saddles_or_held_points": {"about": "These are the structures' own B3LYP-D4 energies, with no thermal terms, above the reactants' complex. None is on the paths above.", "list": [{"between": ["the reactants' complex", "intermediate 3"], "is_a_saddle": true, "energy_kJ_per_mol": 8.5, "changing_bonds_ang": ["Si–O 2.24"]}, {"between": ["the reactants' complex", "an adduct"], "is_a_saddle": true, "energy_kJ_per_mol": 31.7, "changing_bonds_ang": ["Si–O 2.50", "Si–O 1.99"]}, {"between": ["the products' complex", "an intermediate with the bond broken and a new group on the centre"], "is_a_saddle": true, "energy_kJ_per_mol": 72.3, "changing_bonds_ang": ["O–H 1.03", "Si–H 2.22", "O–H 1.03", "O–H 1.22", "O–H 1.52", "O–H 1.20"]}, {"between": ["an intermediate with the bond broken and a new group on the centre", "an intermediate with the bond broken and a new group on the centre"], "is_a_saddle": true, "energy_kJ_per_mol": 91.5, "changing_bonds_ang": ["O–H 1.25", "O–H 1.17"]}, {"between": ["intermediate 3", "intermediate 2"], "is_a_saddle": true, "energy_kJ_per_mol": 96.3, "changing_bonds_ang": ["Si–Si 3.30"]}, {"between": ["an intermediate with the bond broken and a new group on the centre", "an adduct"], "is_a_saddle": true, "energy_kJ_per_mol": 106.7, "changing_bonds_ang": ["Si–Si 3.29"]}]}, "starts_in_the_search": 7782, "series": ["SiF₃ bound to a substituted Si, in which what changes is the group that leaves", "SiF₃–SiH₂OH with each etchant"], "structures_ang": {"the separate cluster": ["O 0.726 1.926 -0.126", "Si 1.017 0.336 0.210", "Si -0.917 -0.915 -0.255", "F -1.420 -0.778 -1.772", "F -0.752 -2.492 -0.010", "F -2.179 -0.480 0.635", "H 0.068 2.417 0.393", "H 1.367 0.093 1.629", "H 2.088 -0.108 -0.704"], "the reactants' complex": ["O -0.420 1.499 -0.554", "Si -0.153 0.780 -2.018", "Si -0.029 -1.540 -1.723", "F -0.159 -2.100 -0.222", "F -1.356 -2.193 -2.398", "F 1.123 -2.365 -2.482", "O -2.421 0.241 0.973", "O 2.126 -0.692 -0.569", "O -0.563 -0.306 2.921", "O 1.285 0.972 1.435", "H -3.139 0.837 1.237", "H 1.082 1.251 -2.686", "H -1.336 1.094 -2.851", "H 0.256 1.402 0.174", "H -1.828 0.786 0.411", "H 0.682 0.502 2.074", "H 2.000 -0.100 0.209", "H -1.303 -0.176 2.278", "H -0.422 -1.265 2.957", "H 1.755 1.653 1.938", "H 2.820 -0.278 -1.102"], "saddle 1": ["O -1.197 -2.500 -0.598", "Si -2.248 -1.614 0.347", "Si -1.805 0.688 0.117", "F -0.939 1.239 -1.165", "F -3.259 1.009 -0.707", "F -2.195 1.810 1.255", "O 1.657 2.047 0.460", "O 2.851 0.619 -1.302", "O 1.372 -1.472 -0.264", "O -0.157 0.492 0.956", "H -0.243 -2.259 -0.551", "H -2.125 -2.015 1.780", "H -3.603 -2.000 -0.118", "H 2.167 1.566 -0.293", "H 1.316 2.885 0.101", "H 2.400 -0.231 -1.077", "H 2.591 0.818 -2.215", "H 0.935 -0.803 0.313", "H 1.901 -2.025 0.332", "H -0.211 0.363 1.917", "H 0.792 1.381 0.713"], "intermediate 1": ["O 0.563 -2.056 0.551", "Si -0.927 -2.100 -0.243", "Si -1.317 -0.138 -1.464", "F -3.017 -0.315 -1.261", "F 0.399 0.041 -1.722", "F -1.525 -0.107 -3.096", "O 2.396 1.581 -0.723", "O -1.328 1.373 -0.704", "O 0.698 -0.113 2.506", "O 0.534 1.945 1.009", "H -0.056 -0.228 3.106", "H -0.990 -3.317 -1.101", "H -1.891 -2.282 0.870", "H 1.340 -1.856 0.004", "H 1.822 0.955 -1.216", "H 3.152 1.055 -0.417", "H -2.207 1.660 -0.410", "H 0.655 -0.872 1.874", "H 0.573 1.136 1.654", "H -0.239 1.766 0.370", "H 1.365 1.869 0.413"], "saddle 2": ["O 1.696 0.500 -0.024", "Si 1.103 -0.174 1.644", "Si -1.269 -2.369 0.732", "F -1.753 -1.892 2.174", "F 0.033 -3.286 0.790", "F -2.381 -3.483 0.387", "O -1.334 -1.321 -0.470", "O -1.774 1.202 -0.304", "O 0.962 -0.967 -2.051", "O 0.511 2.787 -0.624", "H 1.348 1.411 -0.254", "H 0.640 1.199 2.115", "H 2.477 -0.081 2.299", "H 0.101 -1.255 -1.681", "H -2.154 1.443 0.555", "H 0.625 3.528 -0.006", "H -0.993 1.791 -0.415", "H -1.471 -0.315 -0.360", "H 1.478 -0.089 -0.819", "H 0.683 3.154 -1.506", "H 1.472 -1.782 -2.183"], "intermediate 2": ["O 0.403 -1.043 0.402", "Si -1.380 -1.504 0.638", "Si -0.081 1.551 -2.317", "F -0.595 0.076 -2.613", "F 1.403 1.388 -1.768", "F 0.048 2.268 -3.729", "O -1.711 1.742 1.005", "O -1.034 2.405 -1.390", "O 0.995 1.238 1.530", "O 2.282 -2.842 0.542", "H 0.110 1.659 1.481", "H -1.436 -2.413 -0.577", "H -1.141 -2.612 1.654", "H 1.134 -1.740 0.460", "H -1.906 0.757 0.972", "H -2.491 2.167 1.396", "H -1.326 2.159 -0.447", "H 0.708 -0.180 0.834", "H 1.568 1.784 0.968", "H 2.105 -3.497 1.237", "H 2.344 -3.360 -0.277"], "saddle 3": ["O -1.705 -0.353 -0.640", "Si -1.554 -2.185 -0.884", "Si 1.886 -1.397 1.125", "F 0.904 -1.187 2.355", "F 3.358 -1.396 1.704", "F 1.727 -0.114 0.209", "O -1.322 0.844 1.630", "O 1.658 -2.771 0.350", "O -0.432 1.425 -2.024", "O 0.245 2.732 0.327", "H -1.221 0.292 -1.260", "H -2.442 -2.218 -2.117", "H -0.259 -2.089 -1.706", "H -1.585 0.024 0.295", "H -0.728 1.554 1.290", "H -0.784 0.336 2.257", "H 0.831 -2.919 -0.154", "H 0.363 1.074 -2.455", "H -0.103 1.961 -1.264", "H 1.189 2.726 0.557", "H -0.025 3.662 0.405"], "the products' complex": ["O -1.344 -0.630 -1.185", "Si -1.070 -1.181 -2.725", "Si 1.309 -1.039 1.491", "F 1.662 -0.309 0.018", "F 2.760 -1.799 1.475", "F 0.964 -1.754 2.999", "O -0.011 -1.792 0.785", "O -1.453 1.958 -0.457", "O 1.209 0.498 2.183", "O 0.532 2.569 0.903", "H -1.520 2.493 -1.263", "H -1.884 -0.328 -3.620", "H 0.365 -1.068 -3.088", "H -1.486 -2.600 -2.857", "H -0.855 -1.082 -0.439", "H -1.415 1.010 -0.760", "H -0.304 2.307 0.287", "H -0.540 -2.340 1.383", "H 0.978 0.522 3.124", "H 1.265 2.841 0.322", "H 0.838 1.727 1.425"], "saddle 4": ["O 0.498 -0.118 -2.220", "Si 1.840 -0.919 -1.402", "Si 1.029 -1.073 1.753", "F -0.297 -1.522 0.981", "F 0.526 -1.061 3.276", "F 2.075 -2.274 1.743", "O 1.595 0.427 1.539", "O -2.899 -0.572 -0.029", "O -1.298 1.183 -1.087", "O -0.206 2.523 0.844", "H 0.336 -0.303 -3.157", "H 1.620 -2.365 -1.824", "H 2.979 -0.617 -2.365", "H -0.842 2.769 1.535", "H 1.952 0.420 0.605", "H -3.607 -0.187 0.512", "H -2.349 -1.075 0.594", "H -1.944 0.520 -0.670", "H -0.537 0.633 -1.571", "H 0.409 1.891 1.269", "H -0.882 1.721 -0.327"], "intermediate 3": ["O 1.256 1.157 0.471", "Si 1.226 -0.155 1.502", "Si -0.740 -1.431 1.411", "F -2.079 -0.978 2.226", "F -0.916 -2.734 0.444", "F -0.197 -2.387 2.693", "O -1.496 -0.464 -0.072", "O -1.283 2.200 0.279", "O 1.786 0.628 -2.190", "O -0.454 -0.881 -2.404", "H 0.426 1.685 0.408", "H 1.426 0.290 2.908", "H 2.382 -0.999 1.111", "H 2.635 0.164 -2.261", "H -1.509 2.780 -0.466", "H -0.229 -1.816 -2.528", "H -1.695 2.606 1.059", "H -1.556 0.523 0.030", "H 1.694 0.853 -1.235", "H -1.090 -0.646 -0.992", "H 0.414 -0.396 -2.394"]}, "run_times": ["search by a learned potential (OrbMol-v2) plus a model of solvation, 2 runs (12 to 21 atoms): 287 to 961 s each on 16 vCPUs (AMD EPYC, Intel Xeon).", "convergence of saddles, with the descents to their ends, by B3LYP-D4 in C-PCM water, in PySCF, 11 runs (21 atoms): 108 to 1,195 s each on 8 vCPUs (AMD EPYC, Intel Xeon).", "relaxation of the lowest candidates by B3LYP-D4 in C-PCM water, in PySCF, 7 runs (21 atoms): 60 to 981 s each on 8 vCPUs (AMD EPYC).", "vibrations by B3LYP-D4 in C-PCM water, in PySCF, 9 runs (21 atoms): 378 to 878 s each on 16 vCPUs (AMD EPYC, Intel Xeon).", "def2-TZVPD single points in PySCF, in four functionals in SMD water, and in ωB97M-V also in C-PCM and a vacuum, 18 runs (3 to 21 atoms): 18 to 714 s each on 4 vCPUs (AMD EPYC, Intel Xeon).", "search by a learned potential (OrbMol-v2) plus a model of solvation, 4 runs (3 to 9 atoms): 10 to 172 s each on 4 vCPUs (AMD EPYC).", "relaxation of the lowest candidates by B3LYP-D4 in C-PCM water, in PySCF, 5 runs (3 to 12 atoms): 16 to 133 s each on 4 vCPUs (AMD EPYC).", "vibrations by B3LYP-D4 in C-PCM water, in PySCF, 5 runs (3 to 12 atoms): 7 to 235 s each on 4 vCPUs (AMD EPYC, Intel Xeon)."]}